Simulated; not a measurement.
{"formula": "AsI3", "space_group": "R-3", "property": "relaxed structure and ground state", "method": {"name": "AM05", "program": "VASP 6.6.1", "in_general": "The crystal is relaxed with density functional theory in VASP, a plane-wave PAW code, using AM05, a GGA functional, with spin. DFT starts from a learned potential's guess (PET-MAD or PET-OMat) where that lies near the starting structure, and from the starting structure too where the guess goes far. A few collinear magnetic orders are tried wherever a moment survives, and the relaxation keeps the starting symmetry unless such an order lowers it. All this is at 0 K, for perfectly ordered crystals, without zero-point energy, spin–orbit coupling, a Hubbard U or long-range dispersion forces. VASP gives the energies, forces and stresses, and our own optimiser moves the atoms and the cell, with the stress corrected for the finite cutoff.", "caveats": ["Spin–orbit coupling, which is left out, may narrow this gap. In our tests on 207 iodides, pooled over methods from PBE and r²SCAN to hybrids and G₀W₀, it took 0.2 eV off the gap in the median, and up to 0.5."]}, "caution": "Some of these results are doubtful; see the notes after them.", "values": {"volume_Å3_per_atom": 65.96, "density_g_per_cm3": 2.87, "formation_energy_eV_per_atom": -0.194, "band_gap_eV": 2.28, "least_direct_gap_eV": 2.36, "magnetic_order": "none"}, "structure": {"cell": {"a": 7.202, "c": 35.24}, "sites": [["As", "6c", 0, 0, 0.1667], ["I", "18f", 0.0231, 0.3333, 0.7863]], "relaxed_in": "AM05", "starting_structure": "a measured one from the Crystallography Open Database", "before_relaxation": {"space_group": "R-3", "cell": {"a": 7.208, "c": 21.436}, "sites": [["As", "6c", 0, 0, 0.1985], ["I", "18f", 0, 0.3182, 0.7489]]}}, "measured": ["The calculation began from the structure of COD 9008097 (Trotter, Zeitschrift für Kristallographie 121, 81, 1965)."], "notes_on_the_results": {"notes": ["Relaxed AsI₃: space group R-3, 8 atoms in the primitive cell, 65.96 Å³ per atom, 2.87 g/cm³", "Neighbours: As has 6 I at 2.85 Å [AsI₆ octahedron, angles 86 to 95°]. I has 2 As at 2.85 Å (94° apart).", "The strongest bonds, judged by their lengths, form layers.", "DFT ends in this structure from a learned potential's guess, which lay near the starting structure.", "Formation energy: −0.194 eV per atom, from grey As (space group R-3m) and solid I₂ (space group Cmce).", "Magnetism: no moments survive from a start with parallel spins.", "Band gap (AM05): 2.28 eV, indirect, from a point near k = (0, 0.21, 1.15) to the zone-boundary point k = (0, 0, 1.5). At their nearest, the two edges' k-points lie 0.22 Å⁻¹ apart. The least direct gap is 2.36 eV, at a point near k = (0.25, −0.12, 0.67). Spin–orbit coupling, which is left out, may narrow this gap. In our tests on 207 iodides, pooled over methods from PBE and r²SCAN to hybrids and G₀W₀, it took 0.2 eV off the gap in the median, and up to 0.5. Here k is in the reciprocal axes of the conventional cell."], "on_the_method": {"caveats": ["Its layers, chains or molecules are all but unbound in this functional, so its volume probably depends on where the relaxation stopped."]}}, "run_times": {"this_calculation": ["VASP, AM05 single point (8 atoms, 16 k-points, spin-polarised, light settings): 19 s on 16 vCPUs (AMD EPYC).", "The learned potential PET-OMat, finite-difference Hessian to precondition DFT's relaxation, 3 runs (8 atoms): 12 to 14 s each on 4 vCPUs (AMD EPYC), summing to 39 s.", "VASP, AM05 relaxation, 3 runs (8 atoms): from 7.9 min (16 k-points, 23 steps) to 26 min (49 k-points, 10 steps) on 16 vCPUs, summing to 45 min.", "VASP, AM05 single point with band energies (8 atoms, 25 k-points, bands at 133 k-points, cell with vacuum): 11 min on 16 vCPUs (AMD EPYC).", "Together these used 15 vCPU-hours."]}}